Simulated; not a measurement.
{"formula": "Na2LiNi3O6", "space_group": "P-1", "property": "relaxed structure and formation energy", "method": {"name": "r²SCAN+U (U = 2.4 eV on Ni)", "program": "dft", "known_error": "On oxides and halides with a U in our tests, it missed measured formation enthalpies by 0.03 eV per atom and volumes by 1% on average. Its competing phases and elements may have used any of our builds. Put on one zero, their energies agreed within 0.13 meV per atom in nine of ten, but about one magnetic run in fifty ended in another state."}, "notes": ["A learned potential took the relaxation's first steps, and DFT finished it. No distortion of lower symmetry was looked for, except any that an order of spins or orbitals brings, so the crystal may be unstable against one.", "The hull is built from a list of measured and predicted phases of these elements, in the same method. Most of those were relaxed by a learned potential and then loosely by DFT, which in a few left the potential's cell as it was.", "The energies of the metals with a U, and of O₂, F₂ and Cl₂, each have a shift that is fitted to measured formation enthalpies.", "A label such as Ni1 counts that element's sites, in the structure's order.", "The formation energy is relative to bcc Na, bcc Li, Ni's fitted energy and O₂'s fitted energy.", "The relaxed crystal is itself among the listed phases, one from the Materials Project.", "Its gap is called direct or indirect in the zone of the magnetic cell, which is twice as large as the crystal's primitive cell and folds its bands.", "In our tests on oxides, the gap in r²SCAN with a U missed measured ones by 0.5 eV on average, and was about as often too wide as too narrow.", "r²SCAN+U can choose the wrong magnetic order, or give one to a crystal that really has none."], "caution": "Some of these results are doubtful; see the notes after them.", "structure": {"cell": {"a": 2.987, "b": 6.116, "c": 6.637, "alpha": 72.23, "beta": 77.99, "gamma": 86.25}, "sites": [["Na", "2i", 0.3336, 0.6688, 0.3314], ["Li", "1a", 0, 0, 0], ["Ni", "1c", 0, 0.5, 0], ["Ni", "2i", 0.3308, 0.1635, 0.3322], ["O", "2i", 0.1266, 0.6068, 0.6965], ["O", "2i", 0.2045, 0.0607, 0.6435], ["O", "2i", 0.4534, 0.2598, 0.0262]], "relaxed_in": "r²SCAN+U (U = 2.4 eV on Ni)", "before_relaxation": {"source": "a calculated one from the Materials Project", "space_group": "P-1", "cell": {"a": 3.022, "b": 6.203, "c": 6.739, "alpha": 72.3, "beta": 77.83, "gamma": 86.5}, "sites": [["Na", "2i", 0.3348, 0.6688, 0.331], ["Li", "1a", 0, 0, 0], ["Ni", "1c", 0, 0.5, 0], ["Ni", "2i", 0.3316, 0.1629, 0.3319], ["O", "2i", 0.1246, 0.6074, 0.6966], ["O", "2i", 0.2044, 0.0611, 0.643], ["O", "2i", 0.4546, 0.2588, 0.0264]]}}, "values": {"formation_energy_eV_per_atom": -1.39, "energy_above_hull_meV_per_atom": 20, "band_gap_eV": 0.67, "gap_is_direct": false, "least_direct_gap_eV": 0.77, "density_g_per_cm3": 4.78, "volume_Å3_per_atom": 9.41, "magnetic_order": "antiferromagnetic", "kind_of_order_is_decided_in_this_method": true, "net_moment_μB_per_formula_unit": 0.0, "dimensions_of_bonding": 3, "is_polar": false, "nearest_neighbours_Å": {"Ni–O": 1.88, "Li–O": 2.22, "Na–O": 2.24}, "neighbours": {"Na": "6 O at 2.24 to 2.32 Å [NaO₆ octahedron, angles 77 to 103°]", "Li": "6 O (4 at 2.22 and 2 at 2.24 Å) [LiO₆ octahedron, angles 77 to 103°]", "Ni1": "6 O (2 at 1.88, 2 at 1.93 and 2 at 2.21 Å) [NiO₆ octahedron, uneven bonds, angles 84 to 96°]", "Ni2": "6 O at 1.88 to 2.15 Å [NiO₆ octahedron, uneven bonds, angles 84 to 96°]", "O1": "3 Ni (1 at 1.88, 1 at 1.89 and 1 at 2.15 Å, the nearest two 97° apart) and 3 Na (1 at 2.28, 1 at 2.29 and 1 at 2.32 Å)", "O2": "3 Ni (1 at 1.88, 1 at 1.93 and 1 at 2.12 Å), 1 Li at 2.24 Å and 2 Na at 2.25 and 2.29 Å", "O3": "3 Ni (1 at 1.90, 1 at 1.93 and 1 at 2.21 Å, the nearest two 95° apart), 2 Li at 2.22 Å and 1 Na at 2.24 Å"}, "shortest_distances_of_other_pairs_Å": {"Na–Li": 2.8, "Ni–Ni": 2.82, "Na–Na": 2.85, "Li–Li": 2.99, "Li–Ni": 3.02, "Na–Ni": 3.03}, "lowest_mixture_of_other_formulas": [{"formula": "NaNiO2", "space_group": "C2/m", "share_of_atoms": 0.667, "formation_energy_eV_per_atom": -1.359, "structure_is_from": "the Materials Project"}, {"formula": "Li2NiO3", "space_group": "C2/m", "share_of_atoms": 0.25, "formation_energy_eV_per_atom": -1.604, "structure_is_from": "the Materials Project"}, {"formula": "NiO", "space_group": "Fm-3m", "share_of_atoms": 0.083, "formation_energy_eV_per_atom": -1.234, "structure_is_from": "the Materials Project"}], "energy_above_that_mixture_meV_per_atom": 20}, "notes_on_the_results": {"notes": ["Through its 6 O, Na shares edges with 4 Na, 2 Li and 6 Ni, and corners with 6 Ni. Through its 6 O, Li shares edges with 4 Na, 2 Li and 6 Ni, and corners with 6 Ni. Through its 6 O, Ni1 shares edges with 4 Na, 2 Li and 6 Ni, and corners with 2 Na and 4 Li. Through its 6 O, Ni2 shares edges with 4 Na, 2 Li and 6 Ni, and corners with 5 Na and 1 Li.", "Another structure of this formula, one from the Materials Project in space group C2/m, lies 18 meV per atom above the crystal.", "Occupations of the d shells' natural orbitals, out of 1 for each spin, with U = 2.4 eV on Ni: Ni1, majority 1.00 × 3, 0.99, 0.61 and minority 1.00 × 3, 0.35, 0.22; Ni2, majority 1.00 × 3, 0.99, 0.59 and minority 1.00 × 3, 0.35, 0.24.", "The electrons with a U may settle in several states, and this is the lowest that a search found in this cell."]}, "run_times": {"relaxation_and_ground_state": ["r²SCAN+U single point, 20 runs: from 8 s (12 atoms, 112 k-points, spin-polarised, light settings) to 94 s (12 atoms, 396 k-points, spin-polarised) on 4 vCPUs, summing to 6.1 min.", "r²SCAN+U single point, 8 runs (spin-polarised): from 6 s (24 atoms, 60 k-points, light settings) to 27 s (12 atoms, 400 k-points) on 16 vCPUs (AMD EPYC), summing to 84 s.", "r²SCAN+U single point, 2 runs (24 atoms, spin-polarised): 3 s (56 k-points, light settings) and 4 s (200 k-points) on one H100 GPU.", "r²SCAN+U search for the lowest filling of the orbitals, 3 runs (spin-polarised, light settings): from 16 s (24 atoms, 18 k-points) to 31 s (12 atoms, 30 k-points) on 4 vCPUs (Intel Xeon), summing to 73 s.", "r²SCAN+U relaxation (12 atoms, 192 k-points, spin-polarised, 7 steps): 35 s on 16 vCPUs (AMD EPYC).", "r²SCAN+U single point with band energies, 2 runs (24 atoms, 200 k-points, spin-polarised): 45 s (bands at 74 k-points) and 47 s (bands at 329 k-points) on 16 vCPUs (AMD EPYC).", "r²SCAN+U single point with band energies (24 atoms, 200 k-points, bands at 45 k-points, spin-polarised): 1.8 min on 4 vCPUs (Intel Xeon 6975P-C).", "Together these used 92 vCPU-minutes and 7 s of an H100."]}}